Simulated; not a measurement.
{"formula": "Ni2O(SO4)", "space_group": "I4_1/amd", "property": "refractive index and optical absorption", "method": {"name": "r²SCAN+U by independent particles, moved to HSE06's gap, without excitons, local fields, phonons or spin–orbit coupling", "program": "dft", "known_error": "We have no test on magnets, and in our tests on 54 other crystals with direct gaps over 1.2 eV, it missed the refractive index measured below the gap by 3% on average."}, "notes": ["In a magnet one shift for all transitions is crude, and those within an ion's own shell, which colour many such crystals, are missing.", "The onsets share the error of HSE06's gap. In our tests on 44 magnetic insulators of 3d metals, HSE06 missed the measured gap, mostly an edge of absorption, by 0.7 eV on average, and was usually too wide.", "Coordinates of k are in the reciprocal axes of the conventional cell.", "The remaining notes are on the crystal's structure and ground state.", "In our tests on oxides of divalent Mn or Ni, the gap in r²SCAN with a U was mostly too narrow, by up to 1.8 eV.", "r²SCAN+U can choose the wrong magnetic order, or give one to a crystal that really has none."], "values": {"refractive_index_at_long_wavelengths": 1.8, "electronic_permittivity": 3.25, "refractive_index_at_589_nm": 1.83, "birefringence_at_long_wavelengths": 0.007, "birefringence_at_589_nm": 0.003, "abbe_number": 41, "onset_of_direct_absorption_at_1_per_μm_eV": 4.41, "onset_above_band_gap_eV": 0.27, "onset_of_direct_absorption_at_10_per_μm_eV": 5.13, "direct_absorption_at_589_nm_per_μm": 0, "efficiency_of_an_ideal_solar_cell_0.5_μm_thick_by_direct_absorption_percent": 0.0}, "structure": {"origin_choice": 2, "cell": {"a": 5.422, "c": 11.876}, "sites": [["Ni", "8c", 0, 0, 0], ["S", "4b", 0, 0.25, 0.375], ["O", "4a", 0, 0.75, 0.125], ["O", "16h", 0, 0.0239, 0.3059]], "relaxed_in": "r²SCAN+U (U = 2.4 eV on Ni)", "starting_structure": "a calculated one from the Alexandria database"}, "ground_state": {"method": "r²SCAN+U", "program": "dft", "energy_above_hull_meV_per_atom": 73, "magnetic_order": "antiferromagnetic"}, "notes_on_the_results": {"notes": ["Every transition is moved up by 1.21 eV, which makes the least direct gap 4.34 eV, as in HSE06. The band gap in HSE06 is 4.14 eV, and without phonons nothing is absorbed between the two.", "The transition across r²SCAN+U's least direct gap, at a point near k = (0.34, 0.24, 0), is forbidden or nearly so: its Kane energy 2|p|²/m is under 0.01 eV. No transition at that point up to 3.0 eV higher has a mean Kane energy of 1 eV.", "The polarisations' onsets lie close together: their spread, from where one reaches 1 per μm to where all do, is 0.04 eV.", "Up to 11 eV, the mean ε₂, smoothed by 0.1 eV, has peaks of 2.0 at 5.9 eV and 2.1 at 8.5 eV."]}, "run_times": {"this_property": ["HSE06 single point with band energies (16 atoms, 75 k-points, bands at 6 k-points, spin-polarised): 57 s on 16 vCPUs (AMD EPYC).", "r²SCAN+U single point with independent-particle optics (16 atoms, 200 k-points, 100-point k-mesh for the optics, 134 bands, k·p interpolation between the k-points, spin-polarised): 31 s on 16 vCPUs (AMD EPYC).", "r²SCAN+U single point with independent-particle optics (16 atoms, 200 k-points, 1 k-point for the optics, 44 empty bands, spin-polarised): 26 s on 16 vCPUs (AMD EPYC).", "Together these used 30 vCPU-minutes."]}}